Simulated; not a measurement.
{"material": "amorphous Lu₀.₆Ga₀.₄O₁.₀₉N₀.₂₇ on SiGe", "family": "amorphous insulators on silicon, germanium and other cubic channels", "design": {"channel": "SiGe", "host": "Lu", "guest": "Ga", "share": 0.4, "nitrogen": 0.2}, "what": "one periodic stack of amorphous Lu₀.₆Ga₀.₄O₁.₀₉N₀.₂₇ and SiGe(001), with two interfaces", "formula": "Ga22Lu33Ge44N19O70Si44", "method": "A stack is periodic, with two abrupt interfaces on SiGe(001), and has no native oxide, interlayer, hydrogen or fixed charge. The insulator has just enough extra anions to take the electrons of the faces' cut bonds. The channel is an unstrained, ordered cell of eight atoms, and not a random alloy. The insulator was melted and quenched between the faces by the learned potential PET-MAD, with every mass set to 25 u, under restraints that keep the channel whole, its back bonds free of anions, the anions apart and the film unpolarised. Then r²SCAN relaxed it for up to about eight steps at one k-point, with the channel's inner planes held, and lined up the two sides by the potentials at their atoms. The insulator's edges are medians over 6 cells of the glass alone, which PET-MAD quenched and r²SCAN relaxed. They are from PBE0 with 1/ε∞ of exact exchange, in one snapshot of PET-MAD's zero-point and 300 K vibrations. The channel's edges are HSE06's at r²SCAN's lattice, with the valence edge raised as spin–orbit coupling raises r²SCAN's. The code is our DFT code, but for the channel's lattice and spin–orbit shift and the glass's ε∞, which are VASP's.", "check_against_measurements": {"summary": "This method failed its check, against internal photoemission from one group on 12 channels and photoemission from seven groups on silicon. Between channels, a change in the insulator's conduction edge over the channel's valence edge was 0.68 eV off (root mean square), where 0.5 was allowed and predicting no change gives 0.70. A change of insulator was 0.69 eV off for electrons, against 0.64, and 0.87 for holes, against 0.92. Without silica, both were about twice as far off as predicting no change. Against internal photoemission, the conduction edges of insulators other than silica lay 0.5 eV too low on silicon, on average, and 0.5 eV too high on germanium. Barriers for holes were 0.7 eV too high on average, and Al₂O₃'s and HfO₂'s on silicon 0.9 to 2.3 eV too high. Nine of the alloy channels weren't compared, SiGe among them. The channel's gap, which the barrier for electrons subtracts, is unchecked, as are the density, the permittivity and the bonds.", "properties": {}}, "caveats": ["The potential feels no long-range field, and it sets where the ions near the interface end up, and so the interface's dipole. Melting eight pairs again in r²SCAN moved their mean barriers by up to 0.7 eV, and the standard errors leave that out.", "A stack has a gap if r²SCAN gives it over 0.3 eV at its one k-point. The others are averaged in, and the mean is unsound if they are the majority.", "By our own rule, a cell is partly crystallised if its cations' strongest Bragg peak is over half a perfect crystal's. Glassy ones have 0.15 to 0.4 of it, and some lie between.", "The hybrid's gaps of these glasses can miss those of real films by about 2 eV either way. Silica's is 9.9 eV against a measured 8.9 (Afanas'ev and Stesmans, 2000)."], "this_stack": {"electron_barrier_ev": 1.419, "hole_barrier_ev": 1.789, "r2scan_gap_at_one_k_point_ev": 0.667}, "mean_of_all_stacks": {"electron_barrier_ev": 1.302, "hole_barrier_ev": 1.909, "percent_with_a_gap": 50.0}, "partly_crystallised": false, "strongest_bragg_peak_of_the_cations": 0.303, "mean_atom_of_the_channel_faces": {"bonds_to_insulator_anions": 1.938, "bonds_to_insulator_cations": 0.125, "bonds_along_the_face": 0.0, "share_with_under_four_bonds": 0.062}, "largest_force_left_ev_angstrom": 0.331, "quench_ps": 14.1, "structure_from_learned_potential": {"lattice_angstrom": [[11.106, 0.0, 0.0], [0.0, 11.106, 0.0], [0.0, 0.0, 31.718]], "sites_fractional": [["Si", 0.034, 0.0282, 0.4511], ["Ge", 0.2521, 0.2377, 0.4366], ["Si", 0.0356, 0.4921, 0.4328], ["Ge", 0.2326, 0.7165, 0.4381], ["Si", 0.5272, 0.0099, 0.4386], ["Ge", 0.7384, 0.2233, 0.437], ["Si", 0.53, 0.5161, 0.4316], ["Ge", 0.7522, 0.7139, 0.4413], ["Si", 0.1405, 0.3653, 0.3885], ["Ge", 0.3868, 0.1153, 0.3942], ["Si", 0.1205, 0.8806, 0.4017], ["Ge", 0.3866, 0.6258, 0.3908], ["Si", 0.6306, 0.3697, 0.3928], ["Ge", 0.8932, 0.1148, 0.3968], ["Si", 0.6343, 0.8683, 0.3972], ["Ge", 0.8889, 0.6086, 0.3937], ["Si", 0.0017, 0.2475, 0.3503], ["Ge", 0.2461, 0.9967, 0.3527], ["Si", 0.0049, 0.753, 0.3532], ["Ge", 0.253, 0.5033, 0.348], ["Si", 0.5026, 0.2489, 0.3505], ["Ge", 0.7534, 0.9994, 0.3523], ["Si", 0.5084, 0.7561, 0.3502], ["Ge", 0.7497, 0.4983, 0.3494], ["Si", 0.1223, 0.125, 0.3064], ["Ge", 0.3778, 0.375, 0.3064], ["Si", 0.1223, 0.625, 0.3064], ["Ge", 0.3778, 0.875, 0.3064], ["Si", 0.6223, 0.125, 0.3064], ["Ge", 0.8778, 0.375, 0.3064], ["Si", 0.6223, 0.625, 0.3064], ["Ge", 0.8778, 0.875, 0.3064], ["Si", 0.0027, 0.0, 0.2626], ["Ge", 0.2472, 0.25, 0.2626], ["Si", 0.0027, 0.5, 0.2626], ["Ge", 0.2472, 0.75, 0.2626], ["Si", 0.5027, 0.0, 0.2626], ["Ge", 0.7472, 0.25, 0.2626], ["Si", 0.5027, 0.5, 0.2626], ["Ge", 0.7472, 0.75, 0.2626], ["Si", 0.1223, 0.375, 0.2188], ["Ge", 0.3778, 0.125, 0.2188], ["Si", 0.1223, 0.875, 0.2188], ["Ge", 0.3778, 0.625, 0.2188], ["Si", 0.6223, 0.375, 0.2188], ["Ge", 0.8778, 0.125, 0.2188], ["Si", 0.6223, 0.875, 0.2188], ["Ge", 0.8778, 0.625, 0.2188], ["Si", 0.0027, 0.25, 0.1751], ["Ge", 0.2472, 0.0, 0.1751], ["Si", 0.0027, 0.75, 0.1751], ["Ge", 0.2472, 0.5, 0.1751], ["Si", 0.5027, 0.25, 0.1751], ["Ge", 0.7472, 0.0, 0.1751], ["Si", 0.5027, 0.75, 0.1751], ["Ge", 0.7472, 0.5, 0.1751], ["Si", 0.1223, 0.125, 0.1313], ["Ge", 0.3778, 0.375, 0.1313], ["Si", 0.1223, 0.625, 0.1313], ["Ge", 0.3778, 0.875, 0.1313], ["Si", 0.6223, 0.125, 0.1313], ["Ge", 0.8778, 0.375, 0.1313], ["Si", 0.6223, 0.625, 0.1313], ["Ge", 0.8778, 0.875, 0.1313], ["Si", 0.0057, 0.9982, 0.0874], ["Ge", 0.2421, 0.2528, 0.0861], ["Si", 0.0027, 0.5035, 0.0873], ["Ge", 0.2505, 0.7488, 0.0837], ["Si", 0.508, 0.0014, 0.086], ["Ge", 0.741, 0.2508, 0.0889], ["Si", 0.4979, 0.5018, 0.0904], ["Ge", 0.7444, 0.7505, 0.0858], ["Si", 0.1083, 0.3719, 0.0406], ["Ge", 0.3875, 0.1379, 0.0451], ["Si", 0.1208, 0.8733, 0.0401], ["Ge", 0.3839, 0.6103, 0.0401], ["Si", 0.6166, 0.3837, 0.0481], ["Ge", 0.8782, 0.1308, 0.0482], ["Si", 0.6156, 0.8702, 0.0375], ["Ge", 0.8979, 0.6464, 0.0443], ["Si", 0.9423, 0.2853, 0.9998], ["Ge", 0.2716, 0.0024, 0.0032], ["Si", 0.0056, 0.7883, 0.9786], ["Ge", 0.2451, 0.4839, 0.995], ["Si", 0.4902, 0.2816, 0.9998], ["Ge", 0.7784, 0.9852, 0.0021], ["Si", 0.5313, 0.6513, 0.9843], ["Ge", 0.758, 0.5074, 0.0114], ["O", 0.0136, 0.036, 0.8846], ["Ga", 0.4085, 0.4559, 0.7255], ["Lu", 0.2918, 0.3244, 0.9154], ["Lu", 0.4043, 0.8307, 0.5232], ["O", 0.3513, 0.8427, 0.6961], ["O", 0.9927, 0.0142, 0.7046], ["O", 0.7428, 0.0499, 0.9523], ["Lu", 0.2502, 0.6704, 0.7039], ["Ga", 0.3609, 0.2372, 0.5865], ["O", 0.0399, 0.5371, 0.7485], ["O", 0.0404, 0.2734, 0.7215], ["O", 0.4199, 0.1837, 0.8998], ["O", 0.7741, 0.0302, 0.5514], ["O", 0.1091, 0.6113, 0.4537], ["Ga", 0.3375, 0.0366, 0.9076], ["Lu", 0.1524, 0.3394, 0.6703], ["Ga", 0.0472, 0.6468, 0.624], ["O", 0.9385, 0.6766, 0.9566], ["O", 0.7972, 0.607, 0.8168], ["Ga", 0.6596, 0.0274, 0.6932], ["Lu", 0.6917, 0.7739, 0.8297], ["O", 0.6248, 0.112, 0.4501], ["Lu", 0.0506, 0.0372, 0.9471], ["O", 0.2392, 0.6919, 0.7722], ["O", 0.2952, 0.1474, 0.7191], ["O", 0.0807, 0.5836, 0.8657], ["N", 0.9602, 0.9831, 0.4947], ["O", 0.5154, 0.8751, 0.8452], ["Lu", 0.3807, 0.9616, 0.6382], ["Lu", 0.8674, 0.9514, 0.7558], ["O", 0.61, 0.6653, 0.88], ["Lu", 0.1975, 0.694, 0.9013], ["Lu", 0.6537, 0.4678, 0.6771], ["Ga", 0.0619, 0.9121, 0.6598], ["N", 0.4763, 0.946, 0.9288], ["Lu", 0.0817, 0.1091, 0.5964], ["Ga", 0.5842, 0.0745, 0.933], ["O", 0.1134, 0.3161, 0.8942], ["N", 0.0729, 0.7462, 0.6729], ["O", 0.2934, 0.7094, 0.4908], ["O", 0.9155, 0.9098, 0.9801], ["O", 0.7197, 0.9658, 0.8079], ["O", 0.8057, 0.3602, 0.6702], ["O", 0.4401, 0.4226, 0.7823], ["Ga", 0.5391, 0.2424, 0.8624], ["N", 0.4947, 0.0568, 0.6905], ["O", 0.9723, 0.3725, 0.8079], ["Lu", 0.5463, 0.767, 0.7197], ["O", 0.613, 0.4566, 0.5271], ["O", 0.3799, 0.3831, 0.8594], ["O", 0.7499, 0.7757, 0.5791], ["Lu", 0.8999, 0.4089, 0.6139], ["Lu", 0.8227, 0.0263, 0.8637], ["Ga", 0.2443, 0.4832, 0.5955], ["Ga", 0.3677, 0.9879, 0.73], ["N", 0.3988, 0.4039, 0.5755], ["N", 0.6668, 0.5972, 0.9719], ["Lu", 0.4888, 0.5396, 0.8406], ["O", 0.9363, 0.7734, 0.7643], ["O", 0.1943, 0.0051, 0.6415], ["Ga", 0.4902, 0.7832, 0.8966], ["N", 0.19, 0.2666, 0.7944], ["Lu", 0.1295, 0.1055, 0.7509], ["N", 0.7926, 0.2502, 0.4896], ["Ga", 0.4346, 0.8702, 0.9814], ["N", 0.5005, 0.1762, 0.808], ["O", 0.2676, 0.9899, 0.8578], ["O", 0.366, 0.6894, 0.8644], ["O", 0.0211, 0.7091, 0.5692], ["O", 0.4691, 0.1129, 0.5955], ["O", 0.2426, 0.96, 0.7698], ["Lu", 0.1175, 0.2851, 0.5121], ["O", 0.4476, 0.6058, 0.7035], ["O", 0.8558, 0.4902, 0.5488], ["N", 0.7216, 0.6245, 0.7119], ["O", 0.4353, 0.4511, 0.4622], ["O", 0.7229, 0.8801, 0.7096], ["O", 0.6342, 0.3798, 0.8718], ["Ga", 0.4175, 0.2095, 0.6843], ["O", 0.1106, 0.8291, 0.9447], ["N", 0.6258, 0.5604, 0.6165], ["O", 0.2891, 0.6169, 0.6268], ["O", 0.9597, 0.2053, 0.9571], ["Ga", 0.3489, 0.2954, 0.8064], ["O", 0.5569, 0.802, 0.6512], ["O", 0.3783, 0.3643, 0.9786], ["O", 0.8738, 0.4701, 0.9008], ["Lu", 0.4584, 0.6842, 0.6126], ["O", 0.6983, 0.3079, 0.5834], ["Lu", 0.063, 0.6659, 0.8019], ["O", 0.7467, 0.0894, 0.6486], ["Ga", 0.8716, 0.1186, 0.5152], ["O", 0.19, 0.4823, 0.5355], ["Lu", 0.379, 0.5256, 0.5167], ["Lu", 0.6943, 0.6328, 0.5396], ["Ga", 0.0877, 0.3819, 0.7651], ["Ga", 0.5677, 0.4296, 0.5841], ["O", 0.8861, 0.5979, 0.643], ["Ga", 0.0474, 0.467, 0.906], ["Lu", 0.733, 0.7274, 0.6419], ["O", 0.655, 0.1287, 0.8839], ["Lu", 0.8835, 0.1894, 0.6865], ["Lu", 0.7706, 0.2894, 0.9234], ["N", 0.1917, 0.5138, 0.9417], ["O", 0.7042, 0.4071, 0.776], ["Lu", 0.8097, 0.416, 0.8348], ["O", 0.744, 0.1298, 0.7343], ["N", 0.8315, 0.3798, 0.9851], ["O", 0.9774, 0.9488, 0.6086], ["N", 0.0901, 0.4731, 0.6213], ["Ga", 0.5497, 0.0079, 0.8097], ["O", 0.0023, 0.4241, 0.4767], ["O", 0.3053, 0.255, 0.6425], ["Lu", 0.3253, 0.8288, 0.8111], ["O", 0.4684, 0.951, 0.4797], ["Lu", 0.0197, 0.5792, 0.5216], ["O", 0.0059, 0.239, 0.6364], ["O", 0.138, 0.8034, 0.8432], ["N", 0.2365, 0.0858, 0.9532], ["O", 0.9767, 0.2151, 0.5493], ["N", 0.126, 0.1483, 0.4594], ["O", 0.3796, 0.8477, 0.5863], ["Lu", 0.899, 0.8711, 0.553], ["Lu", 0.6094, 0.2578, 0.7556], ["N", 0.5147, 0.3391, 0.7012], ["O", 0.2472, 0.4576, 0.7123], ["Lu", 0.662, 0.1208, 0.592], ["Lu", 0.9293, 0.6475, 0.7118], ["O", 0.4822, 0.9109, 0.7666], ["O", 0.5671, 0.6587, 0.7887], ["O", 0.8188, 0.7137, 0.4937], ["O", 0.5801, 0.2254, 0.9639], ["Lu", 0.791, 0.6526, 0.9151], ["Ga", 0.7537, 0.3653, 0.5276], ["Lu", 0.037, 0.2224, 0.8422], ["N", 0.9949, 0.0461, 0.8028], ["Ga", 0.1042, 0.9648, 0.8395], ["O", 0.2238, 0.1923, 0.5586], ["O", 0.625, 0.6109, 0.4557], ["N", 0.4358, 0.7174, 0.9507], ["Ga", 0.7031, 0.5737, 0.7674], ["O", 0.8551, 0.2319, 0.8662], ["O", 0.8026, 0.8288, 0.881], ["O", 0.4953, 0.6706, 0.5423]]}, "structure_after_r2scan": {"lattice_angstrom": [[11.106, 0.0, 0.0], [0.0, 11.106, 0.0], [0.0, 0.0, 31.718]], "sites_fractional": [["Si", 0.0295, 0.0286, 0.4497], ["Ge", 0.2313, 0.2162, 0.4209], ["Si", 0.0314, 0.5014, 0.4372], ["Ge", 0.2372, 0.7155, 0.4389], ["Si", 0.5295, 0.0079, 0.4385], ["Ge", 0.7351, 0.228, 0.4365], ["Si", 0.5168, 0.5063, 0.4292], ["Ge", 0.7309, 0.7152, 0.4414], ["Si", 0.1282, 0.3763, 0.3883], ["Ge", 0.3939, 0.1101, 0.3915], ["Si", 0.1218, 0.8772, 0.4034], ["Ge", 0.3808, 0.6237, 0.3898], ["Si", 0.6283, 0.3674, 0.3918], ["Ge", 0.8891, 0.1172, 0.3973], ["Si", 0.6296, 0.8665, 0.3963], ["Ge", 0.881, 0.6123, 0.3975], ["Si", 0.9979, 0.2463, 0.3497], ["Ge", 0.2417, 0.9924, 0.352], ["Si", 0.0028, 0.7507, 0.3543], ["Ge", 0.2506, 0.5025, 0.3469], ["Si", 0.503, 0.2488, 0.3487], ["Ge", 0.7517, 0.9985, 0.352], ["Si", 0.5048, 0.7541, 0.3498], ["Ge", 0.75, 0.4985, 0.35], ["Si", 0.1223, 0.125, 0.3064], ["Ge", 0.3778, 0.375, 0.3064], ["Si", 0.1223, 0.625, 0.3064], ["Ge", 0.3778, 0.875, 0.3064], ["Si", 0.6223, 0.125, 0.3064], ["Ge", 0.8778, 0.375, 0.3064], ["Si", 0.6223, 0.625, 0.3064], ["Ge", 0.8778, 0.875, 0.3064], ["Si", 0.0027, 0.0, 0.2626], ["Ge", 0.2472, 0.25, 0.2626], ["Si", 0.0027, 0.5, 0.2626], ["Ge", 0.2472, 0.75, 0.2626], ["Si", 0.5027, 0.0, 0.2626], ["Ge", 0.7472, 0.25, 0.2626], ["Si", 0.5027, 0.5, 0.2626], ["Ge", 0.7472, 0.75, 0.2626], ["Si", 0.1223, 0.375, 0.2188], ["Ge", 0.3778, 0.125, 0.2188], ["Si", 0.1223, 0.875, 0.2188], ["Ge", 0.3778, 0.625, 0.2188], ["Si", 0.6223, 0.375, 0.2188], ["Ge", 0.8778, 0.125, 0.2188], ["Si", 0.6223, 0.875, 0.2188], ["Ge", 0.8778, 0.625, 0.2188], ["Si", 0.0027, 0.25, 0.1751], ["Ge", 0.2472, 0.0, 0.1751], ["Si", 0.0027, 0.75, 0.1751], ["Ge", 0.2472, 0.5, 0.1751], ["Si", 0.5027, 0.25, 0.1751], ["Ge", 0.7472, 0.0, 0.1751], ["Si", 0.5027, 0.75, 0.1751], ["Ge", 0.7472, 0.5, 0.1751], ["Si", 0.1223, 0.125, 0.1313], ["Ge", 0.3778, 0.375, 0.1313], ["Si", 0.1223, 0.625, 0.1313], ["Ge", 0.3778, 0.875, 0.1313], ["Si", 0.6223, 0.125, 0.1313], ["Ge", 0.8778, 0.375, 0.1313], ["Si", 0.6223, 0.625, 0.1313], ["Ge", 0.8778, 0.875, 0.1313], ["Si", 0.9998, 0.0023, 0.088], ["Ge", 0.2399, 0.254, 0.0866], ["Si", 0.0027, 0.5048, 0.0865], ["Ge", 0.2491, 0.749, 0.0845], ["Si", 0.5049, 0.0045, 0.0862], ["Ge", 0.7391, 0.2509, 0.0897], ["Si", 0.4939, 0.5029, 0.0905], ["Ge", 0.7383, 0.7599, 0.0847], ["Si", 0.105, 0.3708, 0.0407], ["Ge", 0.3761, 0.1313, 0.0451], ["Si", 0.1174, 0.877, 0.0433], ["Ge", 0.375, 0.6074, 0.0401], ["Si", 0.6004, 0.3698, 0.0499], ["Ge", 0.8723, 0.1324, 0.047], ["Si", 0.6079, 0.8765, 0.0354], ["Ge", 0.8628, 0.621, 0.0446], ["Si", 0.9391, 0.2876, 0.0014], ["Ge", 0.2672, 0.9898, 0.0036], ["Si", 0.0008, 0.7985, 0.9878], ["Ge", 0.2396, 0.4785, 0.9951], ["Si", 0.479, 0.2705, 0.9999], ["Ge", 0.7669, 0.9976, 0.9986], ["Si", 0.5112, 0.6397, 0.9824], ["Ge", 0.7289, 0.488, 0.0105], ["O", 0.0046, 0.0274, 0.8864], ["Ga", 0.3932, 0.4688, 0.7245], ["Lu", 0.2858, 0.322, 0.9149], ["Lu", 0.4048, 0.8357, 0.5248], ["O", 0.356, 0.8545, 0.6986], ["O", 0.9874, 0.0241, 0.7051], ["O", 0.7394, 0.0577, 0.9452], ["Lu", 0.2487, 0.6898, 0.7032], ["Ga", 0.3591, 0.2463, 0.5895], ["O", 0.0248, 0.5351, 0.7534], ["O", 0.0371, 0.2821, 0.7204], ["O", 0.4155, 0.1754, 0.9034], ["O", 0.7731, 0.0426, 0.5523], ["O", 0.1126, 0.6162, 0.4541], ["Ga", 0.3275, 0.0277, 0.9088], ["Lu", 0.1389, 0.3611, 0.6693], ["Ga", 0.0427, 0.6615, 0.6245], ["O", 0.9169, 0.6776, 0.9917], ["O", 0.7869, 0.6018, 0.8206], ["Ga", 0.6574, 0.0342, 0.6945], ["Lu", 0.685, 0.7717, 0.831], ["O", 0.623, 0.1142, 0.4487], ["Lu", 0.0384, 0.0412, 0.9484], ["O", 0.2342, 0.7021, 0.7714], ["O", 0.2979, 0.1615, 0.7247], ["O", 0.0858, 0.5754, 0.8649], ["N", 0.9562, 0.9899, 0.4937], ["O", 0.5097, 0.8706, 0.8463], ["Lu", 0.382, 0.9695, 0.6405], ["Lu", 0.8661, 0.9558, 0.7584], ["O", 0.5991, 0.6568, 0.8804], ["Lu", 0.1952, 0.6882, 0.903], ["Lu", 0.6384, 0.4847, 0.6808], ["Ga", 0.0591, 0.9236, 0.661], ["N", 0.4684, 0.9374, 0.9297], ["Lu", 0.0822, 0.1267, 0.6], ["Ga", 0.5668, 0.0735, 0.9285], ["O", 0.1084, 0.3102, 0.8934], ["N", 0.0685, 0.7568, 0.6741], ["O", 0.305, 0.708, 0.4903], ["O", 0.9065, 0.9153, 0.9812], ["O", 0.7214, 0.9595, 0.8104], ["O", 0.7885, 0.3697, 0.6744], ["O", 0.3998, 0.4419, 0.7822], ["Ga", 0.5233, 0.2478, 0.8626], ["N", 0.4938, 0.0718, 0.6927], ["O", 0.938, 0.3469, 0.8053], ["Lu", 0.5448, 0.7763, 0.7229], ["O", 0.6059, 0.4667, 0.5291], ["O", 0.3849, 0.3755, 0.8601], ["O", 0.755, 0.7884, 0.5839], ["Lu", 0.8773, 0.4258, 0.6174], ["Lu", 0.8095, 0.0163, 0.8697], ["Ga", 0.2489, 0.4931, 0.5955], ["Ga", 0.3736, 0.0024, 0.7334], ["N", 0.403, 0.4102, 0.5795], ["N", 0.6473, 0.585, 0.9708], ["Lu", 0.4671, 0.5467, 0.8365], ["O", 0.9329, 0.7767, 0.7671], ["O", 0.1944, 0.0148, 0.644], ["Ga", 0.4807, 0.7796, 0.8966], ["N", 0.1731, 0.2712, 0.7971], ["Lu", 0.1267, 0.1107, 0.7512], ["N", 0.788, 0.2585, 0.4893], ["Ga", 0.4305, 0.8607, 0.9826], ["N", 0.488, 0.1853, 0.8074], ["O", 0.2634, 0.9926, 0.8573], ["O", 0.3566, 0.689, 0.8627], ["O", 0.0166, 0.7222, 0.5685], ["O", 0.468, 0.1241, 0.5991], ["O", 0.2425, 0.967, 0.7696], ["Lu", 0.1231, 0.283, 0.5115], ["O", 0.4498, 0.6151, 0.7019], ["O", 0.848, 0.4973, 0.5503], ["N", 0.7199, 0.6328, 0.7164], ["O", 0.4262, 0.4391, 0.4614], ["O", 0.7231, 0.8854, 0.7087], ["O", 0.6361, 0.3602, 0.881], ["Ga", 0.4072, 0.221, 0.6857], ["O", 0.0852, 0.8007, 0.9466], ["N", 0.6314, 0.569, 0.618], ["O", 0.2856, 0.6288, 0.6264], ["O", 0.961, 0.2113, 0.9581], ["Ga", 0.3362, 0.2951, 0.8038], ["O", 0.5557, 0.8135, 0.6529], ["O", 0.3723, 0.3571, 0.9781], ["O", 0.8723, 0.476, 0.9019], ["Lu", 0.4594, 0.6918, 0.6152], ["O", 0.7021, 0.3169, 0.5844], ["Lu", 0.065, 0.6695, 0.8033], ["O", 0.7457, 0.0964, 0.65], ["Ga", 0.8694, 0.1261, 0.5144], ["O", 0.21, 0.4758, 0.5342], ["Lu", 0.3997, 0.5256, 0.5176], ["Lu", 0.6959, 0.6444, 0.5457], ["Ga", 0.0651, 0.3789, 0.7689], ["Ga", 0.5704, 0.4355, 0.5879], ["O", 0.8849, 0.6089, 0.6459], ["Ga", 0.0443, 0.461, 0.9053], ["Lu", 0.7352, 0.7487, 0.6473], ["O", 0.6243, 0.0979, 0.8737], ["Lu", 0.8767, 0.2006, 0.6884], ["Lu", 0.7618, 0.2767, 0.9286], ["N", 0.1877, 0.5067, 0.9414], ["O", 0.6713, 0.4104, 0.7836], ["Lu", 0.7926, 0.4084, 0.8392], ["O", 0.7425, 0.1327, 0.7364], ["N", 0.826, 0.3776, 0.9855], ["O", 0.9806, 0.9634, 0.6084], ["N", 0.0802, 0.4897, 0.6111], ["Ga", 0.5517, 0.0167, 0.8171], ["O", 0.0076, 0.4306, 0.4812], ["O", 0.2881, 0.2635, 0.6441], ["Lu", 0.3232, 0.8381, 0.8112], ["O", 0.4672, 0.9544, 0.4796], ["Lu", 0.0337, 0.5598, 0.5357], ["O", 0.9905, 0.2594, 0.636], ["O", 0.1349, 0.8029, 0.8462], ["N", 0.2257, 0.0698, 0.9538], ["O", 0.9848, 0.2142, 0.5467], ["N", 0.1296, 0.1494, 0.4579], ["O", 0.3811, 0.8566, 0.5883], ["Lu", 0.8979, 0.8831, 0.5539], ["Lu", 0.6004, 0.2565, 0.7547], ["N", 0.5022, 0.3512, 0.7032], ["O", 0.2368, 0.4844, 0.706], ["Lu", 0.6617, 0.1302, 0.5939], ["Lu", 0.9244, 0.6524, 0.7155], ["O", 0.4864, 0.9236, 0.7697], ["O", 0.5583, 0.6648, 0.7889], ["O", 0.7771, 0.7389, 0.494], ["O", 0.5748, 0.2152, 0.9651], ["Lu", 0.7656, 0.6412, 0.9154], ["Ga", 0.7469, 0.3739, 0.5273], ["Lu", 0.0217, 0.2139, 0.8433], ["N", 0.9964, 0.0439, 0.8029], ["Ga", 0.0983, 0.9626, 0.8411], ["O", 0.2269, 0.1978, 0.5593], ["O", 0.6074, 0.6056, 0.452], ["N", 0.4187, 0.709, 0.9489], ["Ga", 0.6959, 0.5733, 0.7707], ["O", 0.8428, 0.2189, 0.8716], ["O", 0.7882, 0.8176, 0.8866], ["O", 0.4996, 0.6809, 0.5451]]}, "definitions": "The barrier for holes is the channel's valence edge less the insulator's, and that for electrons is the insulator's conduction edge less the channel's. By our own rule, the glass's valence edge passes over one filled level for every 20 anions, which in oxides usually puts it 0.2 to 0.7 eV under the highest, and with nitrogen can put it further. Its conduction edge passes over up to as many empty levels that are spread over fewer than ten atoms.", "run_times": ["r²SCAN and HSE06 on the channel's crystal in our DFT code (8 atoms): 40 s on 16 vCPUs (AMD EPYC).", "melt, quench and vibrations of the glass with PET-MAD, 6 runs (111 atoms): 1,214 to 3,063 s each on 4 vCPUs (AMD EPYC, Intel Xeon).", "r²SCAN relaxation of the glass in our DFT code, 6 runs (111 atoms): 275 to 1,348 s each on 16 vCPUs (AMD EPYC, Intel Xeon).", "levels of the glass in our DFT code, once with HSE06 and twice with dielectric-dependent PBE0, 6 runs (111 atoms): 547 to 799 s each on 16 vCPUs (AMD EPYC).", "melt and quench of the insulator on the channel with PET-MAD, 10 runs (232 atoms): 515 to 1,871 s each on 16 vCPUs (AMD EPYC, Intel Xeon).", "r²SCAN relaxation of the stack in our DFT code, 10 runs (232 atoms): 303 to 529 s each on 16 vCPUs (AMD EPYC)."]}